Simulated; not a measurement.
{"formula": "Pb2V2O5(SeO3)2", "space_group": "P-1", "property": "relaxed structure and ground state", "method": {"name": "r²SCAN", "program": "dft", "spin_orbit_shift_from": {"band gap": "r²SCAN+SOC", "formation energy": "r²SCAN+SOC"}, "in_general": "The crystal is relaxed with density functional theory in a plane-wave PAW code, using r²SCAN, a meta-GGA functional, with spin. DFT starts from a learned potential's guess (PET-MAD or PET-OMat) where that lies near the starting structure, and from the starting structure too where the guess goes far. A few collinear magnetic orders are tried wherever a moment survives, and the relaxation keeps the starting symmetry unless such an order lowers it. All this is at 0 K, for perfectly ordered crystals, without zero-point energy, spin–orbit coupling, a Hubbard U or long-range dispersion forces."}, "values": {"volume_Å3_per_atom": 14.12, "density_g_per_cm3": 5.88, "formation_energy_eV_per_atom": -1.696, "cohesive_energy_eV_per_atom": 4.71, "band_gap_eV": 2.65, "least_direct_gap_eV": 2.7, "formation_energy_with_spin_orbit_eV_per_atom": -1.654, "band_gap_with_spin_orbit_eV": 2.63, "magnetic_order": "none"}, "structure": {"cell": {"a": 6.864, "b": 7.191, "c": 9.865, "alpha": 96.62, "beta": 93.55, "gamma": 95.54}, "sites": [["Pb", "2i", 0.1308, 0.4494, 0.2516], ["Pb", "2i", 0.1761, 0.1435, 0.8937], ["V", "2i", 0.333, 0.9433, 0.2474], ["V", "2i", 0.3403, 0.8387, 0.5507], ["Se", "2i", 0.3347, 0.661, 0.9525], ["Se", "2i", 0.3407, 0.4032, 0.5993], ["O", "2i", 0.119, 0.75, 0.9224], ["O", "2i", 0.1204, 0.7327, 0.532], ["O", "2i", 0.1345, 0.7827, 0.2253], ["O", "2i", 0.23, 0.3945, 0.7458], ["O", "2i", 0.2575, 0.1216, 0.1764], ["O", "2i", 0.2659, 0.471, 0.0364], ["O", "2i", 0.3328, 0.0226, 0.4328], ["O", "2i", 0.3666, 0.9745, 0.7078], ["O", "2i", 0.4472, 0.7008, 0.3709], ["O", "2i", 0.4512, 0.819, 0.0893], ["O", "2i", 0.4609, 0.6306, 0.6261]], "relaxed_in": "r²SCAN", "starting_structure": "a measured one from the Crystallography Open Database", "before_relaxation": {"space_group": "P-1", "cell": {"a": 6.832, "b": 7.181, "c": 9.857, "alpha": 96.03, "beta": 93.66, "gamma": 95.45}, "sites": [["Pb", "2i", 0.1366, 0.4492, 0.2531], ["Pb", "2i", 0.1778, 0.1435, 0.8967], ["V", "2i", 0.3343, 0.9421, 0.2479], ["V", "2i", 0.3427, 0.8411, 0.5517], ["Se", "2i", 0.3335, 0.6621, 0.953], ["Se", "2i", 0.3416, 0.403, 0.6021], ["O", "2i", 0.1173, 0.7511, 0.9223], ["O", "2i", 0.1202, 0.7345, 0.5298], ["O", "2i", 0.1332, 0.785, 0.2276], ["O", "2i", 0.2287, 0.3922, 0.7468], ["O", "2i", 0.2608, 0.1207, 0.175], ["O", "2i", 0.2685, 0.4733, 0.0389], ["O", "2i", 0.3345, 0.0283, 0.4327], ["O", "2i", 0.3615, 0.972, 0.7088], ["O", "2i", 0.4472, 0.7025, 0.3676], ["O", "2i", 0.451, 0.8193, 0.0872], ["O", "2i", 0.4632, 0.6279, 0.6275]]}}, "measured": ["Measured at an unlisted temperature: a = 6.832 Å, b = 7.181 Å, c = 9.857 Å, α = 96.03°, β = 93.66° and γ = 95.45° (Li et al., Inorganic Chemistry, 2010; COD 4315913). The relaxed volume is 0.6% larger. In the measured cell, the relaxed fractional coordinates put every atom within 0.05 Å of its measured place."], "notes_on_the_results": {"notes": ["Relaxed Pb₂V₂O₅(SeO₃)₂: space group P-1, 34 atoms in the primitive cell, 14.12 Å³ per atom, 5.88 g/cm³", "Neighbours: Pb1 has 6 O at 2.38 to 2.82 Å [2 more O at 3.11 to 3.15 Å]. Pb2 has 8 O at 2.46 to 2.90 Å [1 more O at 3.36 Å]. V1 has 6 O (5 at 1.64 to 2.09 and 1 at 2.40 Å) [VO₆ octahedron, uneven bonds, angles 72 to 103°]. V2 has 6 O at 1.61 to 2.35 Å [VO₆ octahedron, uneven bonds, angles 76 to 108°]. Se1 and Se2 have 3 O at 1.68 to 1.76 Å [SeO₃ trigonal pyramid]. O1 has 1 Se at 1.69 Å and 3 Pb (1 at 2.56, 1 at 2.87 and 1 at 2.90 Å). O2 has 1 V at 1.61 Å. O3 has 1 V at 1.68 Å and 2 Pb at 2.44 and 2.50 Å. O4 has 1 Se at 1.68 Å and 2 Pb at 2.46 and 2.82 Å. O5 has 1 V at 1.64 Å and 2 Pb at 2.63 and 2.84 Å. O6 has 1 Se at 1.72 Å and 2 Pb at 2.38 and 2.60 Å. O7 has 3 V (1 at 1.85, 1 at 1.86 and 1 at 2.35 Å, the nearest two 117° apart). O8 has 2 V at 1.72 and 2.09 Å (107° apart) and 1 Pb at 2.58 Å. O9 has 1 Se at 1.72 Å, 2 V at 2.14 and 2.40 Å and 1 Pb at 2.79 Å. O10 has 1 Se at 1.76 Å, 1 V at 1.97 Å (Se–O–V 128°) and 1 Pb at 2.54 Å. O11 has 1 Se at 1.74 Å and 1 V at 1.97 Å (Se–O–V 120°). The shortest V–V distance is 3.08 Å, Pb–V 3.65 Å and Pb–Pb 3.89 Å.", "Formation energy: −1.696 eV per atom, from fcc Pb (space group Fm-3m), bcc V (space group Im-3m), trigonal Se (space group P3_121) and O₂ molecules.", "Magnetism: no moments survive from a start with parallel spins.", "Band gap (r²SCAN): 2.65 eV, indirect, from a point near k = (0.34, 0.11, −0.43) to a point near k = (−0.44, 0.37, 0.36). The least direct gap is 2.70 eV, at a point near k = (0.45, 0.34, −0.57). Here k is in the reciprocal axes of the conventional cell.", "Band gap in r²SCAN, with spin–orbit coupling: 2.63 eV, against 2.65 eV without it. With it the least direct gap is 2.69 eV.", "In r²SCAN the coupling raises the formation energy by 0.042 eV per atom, to −1.654."]}, "run_times": {"this_calculation": ["The learned potential PET-OMat, first guess at the structure, which DFT may not use (34 atoms): 12 s on 4 vCPUs (AMD EPYC).", "r²SCAN single point, 3 runs (34 atoms): from 9 s (18 k-points) to 67 s (96 k-points) on 16 vCPUs, summing to 97 s.", "r²SCAN relaxation (34 atoms, 24 k-points, 9 steps): 19 s on 16 vCPUs (AMD EPYC).", "r²SCAN single point with band energies, 3 runs (34 atoms, 24 k-points): from 19 s (bands at 92 k-points) to 26 s (bands at 30 k-points) on 16 vCPUs, summing to 71 s.", "r²SCAN+SOC single point with band energies (34 atoms, 18 k-points, bands at 18 k-points): 31 s on 16 vCPUs (AMD EPYC).", "Together these used 59 vCPU-minutes."]}}